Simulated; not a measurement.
{"formula": "Ca8Au2N3", "space_group": "C2/m", "property": "plasma frequency and Fermi velocity", "method": {"name": "r²SCAN", "program": "The DFT code and BoltzTraP2 26.3.1", "known_error": "In our tests on 28 metals, its plasma frequencies missed the measured ones by 13% in the median and were mostly too high, most of all in the magnets Fe and FeSn, at 1.7 and 2.6 times the measured."}, "notes": ["BoltzTraP2 interpolated the bands from 544 irreducible k-points. The sums over the Fermi surface are at 300 K, without spin–orbit coupling. The plasma frequency is Drude's, unscreened. All electrons are taken to have one mean free path λ, which isn't calculated. Correlations that make electrons heavier are left out."], "values": {"plasma_frequency_eV": 2.18, "rms_fermi_velocity_1e5_m_per_s": 3.88, "resistivity_times_mean_free_path_1e-16_ohm_m2": 43.0, "lowest_plasma_frequency_eV": 0.93, "highest_plasma_frequency_eV": 2.64, "resistivity_times_mean_free_path_along_best_axis_1e-16_ohm_m2": 29.3, "resistivity_times_mean_free_path_along_worst_axis_1e-16_ohm_m2": 169}, "structure": {"cell": {"a": 14.11, "b": 7.36, "c": 6.375, "beta": 108.86}, "sites": [["Ca", "4i", 0.0964, 0, 0.3976], ["Ca", "4i", 0.3952, 0, 0.542], ["Ca", "8j", 0.0979, 0.226, 0.8895], ["Au", "4i", 0.2672, 0, 0.8309], ["N", "2a", 0, 0, 0], ["N", "4h", 0, 0.2527, 0.5]], "relaxed_in": "r²SCAN", "starting_structure": "a calculated one from the Alexandria database"}, "ground_state": {"method": "r²SCAN", "program": "dft", "energy_above_hull_meV_per_atom": 61, "magnetic_order": "none"}, "notes_on_the_results": {"notes": ["The plasma frequency is 2.64 eV along b, 2.54 at 2° from c and 0.93 at 2° from the normal to the bc plane, with a root mean square of 2.18. On their own k-mesh, these sums have 0.29 states per eV and atom at the Fermi level.", "The resistivity times λ is 29.3 × 10⁻¹⁶ Ω m² along b, 33.8 at 4° from c and 169 at 4° from the normal to the bc plane, with a harmonic mean of 43.0."]}, "run_times": {"this_property": ["r²SCAN single point with band energies, 5 runs (13 atoms, 147 k-points): from 12 s (bands at 78 k-points) to 29 s (bands at 320 k-points) on 16 vCPUs (AMD EPYC), summing to 1.8 min.", "BoltzTraP2, band interpolation and Boltzmann transport, 3 runs (13 atoms, 5 bands): from 3 s (78 irreducible k-points) to 4 s (544 irreducible k-points) on 4 vCPUs (AMD EPYC), summing to 10 s.", "Together these used 29 vCPU-minutes."]}}